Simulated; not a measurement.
{"film": "amorphous InGaZnO₄", "defect": "one added H", "method": "Plane-wave PAW DFT in VASP 6.6.1, with the potentials In_d, Ga_d_GW, Zn, O and H, at 450 eV, in a periodic amorphous cell of about 72 metal atoms, made self-consistent at the one k-point (¼, ¼, ¼). Each run begins with a rough one in PBEsol, which in a charged cell gives a BRMIX warning, as it starts from neutral atoms. Every run is a single point at a structure that r²SCAN relaxed in our DFT code, in a cell that a learned potential had quenched. A defect's structure is a minimum from a search about one site. It needn't be the lowest there, nor its charge the stable one. The cell has one defect for about 100 O, and a uniform background cancels any charge. Its O are matched to the perfect film's by the least movement, which also names any vacant site, and a distance from the defect is from the nearest of that site and its H. r²SCAN and LAK are meta-GGAs, and HSE06 is a screened hybrid. A shift is a core electron's binding energy, as XPS sees it, less its element's mean in the perfect cell. An initial-state shift has no hole, and is that of the depth of r²SCAN's 1s level, for the metals too. A shift with the hole comes from the cost in total energy of taking an electron from one atom's O 1s, In 3d, Ga 2p or Zn 2p shell and out of the cell, while the valence electrons relax, without spin, and the atoms and the other core electrons are held. That cost less the 1s level's depth is set against its mean over eight O, or two atoms of that metal, drawn at random from the perfect cell, and the difference is added to the initial-state shift. A defect's cell is aligned with the perfect one on the levels of the half of the atoms that lie furthest from the defect. The atoms described are any hydroxyl's O, the nearest metal to any H on metal and, where electrons are trapped, the nearby metal or pair of metals whose spheres gain most s electrons in r²SCAN. Beside an H, those must also match the metals that hold the electrons in our DFT code. If that leaves no O or no metal, the most changed one is added, which is that within 4 Å whose 1s level the defect moves most, up or down. In, Ga and Zn count as bonded to O within 2.65, 2.35 and 2.5 Å, and to H within 2.45, 2.2 and 2.25, and H to O within 1.3.", "film's_making": "The film is modelled by 8 cubic, periodic and stoichiometric cells of 168 atoms, with no surface and no hydrogen of their own. A learned potential cooled each from a melt, at 10 K/ps from 1,900 to 700 K, at no pressure. r²SCAN relaxed the cells to zero pressure, though a cube keeps a shear stress of about 1 GPa, and aged them: it put a vacancy (neutral, and +2) or a proton at each O, or a hydride beside each metal atom, relaxed, undid that and relaxed again, and kept any form that was over 0.04 eV lower with no O–O or metal–metal bond. A wider search can still find lower ones. A sputtered or ALD film isn't made so, and its structure may differ.", "known_errors": "An initial-state shift can have the wrong sign beside a defect: in our first 450 or so defects, r²SCAN's hole added 0.4 to 1.0 eV at a hydroxyl, and took 0.3 to 1.0 eV from a metal with trapped electrons, 0.2 ± 0.1 from a hydride's metal and 0.1 ± 0.2 from an O beside a vacancy. Beside a charged defect that was alone, with no free carriers, the shifts would be roughly 0.2 eV higher for each positive charge and lower for each negative one, which can be 100% of them, and that isn't added. The few drawn atoms leave the zero of the shifts with a hole unsure by about 0.04 eV, or 8% of a shift of 0.5 eV. In five defects' cells, a cutoff of 600 eV or four k-points moved r²SCAN's shifts by at most 0.01 eV, or 2% of their mean size. Between gases, such shifts were within about 5% of those of PySCF with all electrons, though each metal had only two or three gases. No larger cell was tried, and no second code has repeated a film.", "lab_check": "Against hydroxyls' measured O 1s shifts in eight crystalline hydroxides and oxyhydroxides, r²SCAN's were 14% (0.16 eV) off on average, mostly too small, which passes our bar of 25%. LAK's and HSE06's were 12% off. In amorphous InGaZnO₄, ZnGa₂O₄ and ZnAl₂O₄, seven separations of O 1s from a metal's line, less the same in that metal's own oxide, were 92% (0.23 eV) off in r²SCAN, which misses that bar, though the sources themselves scatter by 0.1 to 0.3 eV. The shifts of metal–metal bonds in GaSe and InSe had the right sign and were 33% too small, but are too few for a test. No shift at a vacancy or a hydride was checked.", "series": "XPS shifts: added H atoms in amorphous InGaZnO₄", "cell": {"name": "cell 8, site 160", "atoms_with_no_defect": "In24 Ga24 Zn24 O96", "side_Å": 12.92, "film's_density_g/cm³": 5.84}, "charge": "−1", "hydrogen_is": "H on metal", "atoms_within_4_Å_of_the_defect_or_described_below,_by_their_numbers_in_this_cell,_xyz_in_Å": "H 168: 0.00 0.00 0.00; Zn 57: 1.46 0.61 0.51; Zn 58: -1.35 -0.07 1.00; O 135: -2.55 -0.31 -0.50; Ga 25: -1.98 0.68 -1.92; O 149: 0.93 2.14 1.70; O 165: 2.23 -0.61 1.79; O 85: 2.77 0.88 -0.88; O 84: -0.65 0.10 -2.99; O 160: -1.16 -0.54 2.88; O 103: -2.10 1.72 1.64; O 127: 0.16 -3.11 -1.28; Zn 53: -0.66 1.65 2.92; Ga 42: 1.67 -2.36 1.90; O 141: -0.01 -3.03 1.70; In 11: -0.34 -1.96 -2.86; O 95: -2.09 2.46 -1.52; Ga 45: -0.78 -3.62 0.15; Zn 52: -2.05 3.20 0.31; O 130: -2.53 -2.91 0.30; Ga 36: -3.17 -1.94 -1.10; Ga 27: 2.51 2.46 -1.77; O 121: 1.01 2.62 -2.76", "about_this_form": ["This form came from a search for H on metal, which usually isn't the lowest at this charge: in r²SCAN a hydroxyl beside a metal–metal bond is often lower.", "The film doesn't go back once this defect is undone, so its changes include a lasting rearrangement."], "atoms": [{"line": "O 1s of atom 85", "is": "the most changed O within 4 Å", "neighbours_(and_how_many_O_each_metal_has)": "Ga at 1.83 Å (4 O), Zn at 1.93 Å (3 O), Zn at 2.01 Å (4 O)", "from_the_defect_Å": 3.04, "in_the_perfect_film": "Ga at 1.85 Å (4 O), Zn at 1.95 Å (4 O), Zn at 2.07 Å (4 O), In at 2.53 Å (6 O)", "moved_from_there_Å": 0.46, "initial-state_shift_in_r²SCAN_eV": -0.29, "of_which_the_change_from_the_perfect_film_eV": -0.3, "shift_with_the_hole_eV": {"r²SCAN": -0.3, "LAK": -0.29, "HSE06": -0.36}}, {"line": "Zn 2p of atom 57", "is": "the nearest metal to an H on metal", "neighbours": "O at 1.92, 1.93 and 2.01 Å; H at 1.66 Å; nearest metal Zn at 2.93 Å", "from_the_defect_Å": 1.66, "in_the_perfect_film": "O at 1.91, 1.95, 1.99 and 2.07 Å; nearest metal In at 3.00 Å", "moved_from_there_Å": 0.77, "initial-state_shift_in_r²SCAN_eV": -0.01, "of_which_the_change_from_the_perfect_film_eV": 0.04, "shift_with_the_hole_eV": {"r²SCAN": -0.27, "LAK": -0.31, "HSE06": -0.28}}], "other_atoms_within_4_Å": {"columns": "the atom (and its neighbours), its distance from the defect in Å, its initial-state shift in r²SCAN, and the change in that from the perfect film, in eV", "rows": ["Zn 58 (3 O and 1 H, was 4 O) 1.69 0.40 0.45", "O 135 (Ga2Zn) 2.61 0.06 -0.02", "Ga 25 (4 O) 2.84 -0.07 0.13", "O 149 (InZn3) 2.89 0.03 -0.07", "O 165 (GaZn2) 2.92 -0.48 -0.14", "O 84 (InGaZn) 3.06 -0.16 0.18", "O 160 (InZn3) 3.15 -0.13 0.19", "O 103 (InZn3) 3.17 -0.29 0.20", "O 127 (InGa) 3.37 -0.93 0.11", "Zn 53 (5 O) 3.42 0.03 0.06", "Ga 42 (4 O) 3.46 -0.40 -0.05", "O 141 (InGa2) 3.47 -0.04 0.20", "In 11 (5 O) 3.49 -0.30 0.05", "O 95 (InGaZn2) 3.57 -0.19 0.03", "Ga 45 (4 O) 3.70 -0.45 0.11", "Zn 52 (4 O) 3.81 -0.27 0.15", "O 130 (Ga2Zn) 3.87 0.13 0.09", "Ga 36 (4 O) 3.88 -0.11 0.05", "Ga 27 (4 O) 3.93 -0.38 -0.05", "O 121 (GaZn2) 3.93 -0.71 -0.02"]}, "initial-state_shifts_in_r²SCAN_of_the_cell's_96_O": {"mean_change_from_the_perfect_film_of_the_12_within_4_Å_eV": 0.04, "greatest_eV": {"here": 1.02, "at_the_same_sites_in_the_perfect_film": 0.99}, "number_over_+0.8_eV": {"here": 1, "at_the_same_sites_in_the_perfect_film": 1}}, "rough_addition_to_the_shifts_beside_the_defect_if_it_were_alone,_with_no_background_or_free_carriers,_as_a_point_charge_in_the_film's_calculated_static_permittivity_eV": -0.2, "mean_seconds_for_one_hole_on_16_vCPUs,_with_the_last_two_starting_from_r²SCAN's_orbitals": {"the start in PBEsol": 292, "r²SCAN": 557, "LAK": 629, "HSE06": 2772}, "run_times": ["r²SCAN ground state, with core levels and field gradients, in VASP, 2 runs (168 to 169 atoms): 492 to 903 s each on 16 vCPUs (AMD EPYC).", "single points with a core hole in r²SCAN, then LAK, then HSE06, in VASP, 2 runs (169 atoms): 3,650 to 4,855 s each on 16 vCPUs (AMD EPYC, Intel Xeon).", "LAK ground state, with core levels and field gradients, in VASP (169 atoms): 818 s on 16 vCPUs (AMD EPYC).", "HSE06 ground state, with core levels and field gradients, in VASP (169 atoms): 2,604 s on 16 vCPUs (AMD EPYC)."]}